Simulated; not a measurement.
{"material": "amorphous SiO₂/largely crystalline HfO₂ with an oxide layer of 75% C and 25% Ag", "family": "dipole layers between amorphous silica and largely crystalline hafnia", "design": {"dopant": "C", "codopant": "Ag", "share": 25}, "added_cations_1e14_per_cm2": {"Ag": 1.81, "C": 5.44}, "method": "Learned potentials made this structure. NEP89 quenched the two films, and PET-MAD relaxed them, and then, with every mass set to 25 u, melted the middle of the stack at 5000 K, held it at 3200 K for 4.5 ps, cooled it to 1400 K in 9 ps and then to 100 K, and relaxed it. r²SCAN at 500 eV (PAW, Γ point, dipole correction) then relaxed it for up to 12 steps, towards 0.12 eV/Å. Atoms tagged 0 stayed where the potentials put them, and those tagged 2 moved as one body. The undoped stacks' and crystalline oxides' values were calculated beforehand in the DFT code, with the same PAW files. A threshold shift is the vacuum step of a blank, which is the same stack with a layer of HfO₂, less this stack's. In trials with C alone, no chain of bonds joined the silica to the hafnia in 12 of 16 cells. The shift of such a cell is that of two separate faces with the oxide between them, and not of a bonded gate stack. About half of the carbon was free CO₂.", "check_against_measurements": "This method missed its check: for six elements, differences between mean shifts were 0.32 V off, where 0.25 was allowed and predicting no change gives 0.44. That supports a large change's direction, and not its size. The other quantities are unchecked. No measured shift was compared for Ag. No measured shift was compared for C.", "limits": "There is no silicon channel, gate metal or fixed charge, and the layer was put at the interface by hand. The potentials have no explicit long-range electrostatics. PET-MAD's energies favour large dipoles more than r²SCAN's do, so it probably exaggerates differences between layers. The slab's free faces can set its gap. The melt's height is fixed by an assumed volume for each oxide, which the added thickness mostly repeats.", "note": "This is one small glass. Its step scatters from glass to glass by 0.6 to 1.2 V, depending on the layer, so only the mean of many is a prediction. A state's shares are as the DFT code divides it among the atoms, and another division would give other shares.", "zero_of_the_shifts": "The blank only adds HfO₂ to HfO₂, which should shift nothing, yet its vacuum step lies 0.26 ± 0.05 V from that of the stack with no layer, for an unknown cause. So the zero of these shifts is unsure by about that much, and those from the blank were mostly more negative than the measured ones.", "threshold_shift_of_all_cells_V": {"mean": -0.97, "standard_error": 0.121, "cells": 117, "mean_from_the_stack_with_no_layer": -0.696}, "r2SCAN": {"vacuum_step_hafnia_less_silica_eV": -1.198, "slab_gap_eV": 3.062, "highest_filled_state_shares": {"O": 0.33, "Si": 0.01, "Hf": 0.01, "Ag": 0.64, "C": 0.0}, "lowest_empty_state_shares": {"O": 0.36, "Si": 0.01, "Hf": 0.24, "Ag": 0.38, "C": 0.02}, "threshold_shift_V": -1.188, "largest_force_left_eV_per_angstrom": 0.467, "dopants": {"Ag": {"effective_coordination_number": 2.29, "oxygen_bond_angstrom": 2.2, "share_of_its_oxygens_on_Si": 0.25, "share_of_its_oxygens_on_Hf": 0.75}, "C": {"effective_coordination_number": 2.16, "oxygen_bond_angstrom": 1.182, "share_of_its_oxygens_on_Si": 0.0, "share_of_its_oxygens_on_Hf": 0.31}}, "Si_O_Si_bridges": 47, "oxygens_on_one_Si": 2, "O_O_bonds": 0}, "structure_from_the_learned_potentials": {"cell_angstrom": [10.5, 10.5, 30.0], "elements": "O Si Si Si O O O Si O O O Si Si O Si O Si Si Si O Si O O Si O O O Si Si O O O O O Si O O Si O O Si O O O O Si O O Si O O O O Si O Si O O O Si Si O O Si O O O O O O O O Hf O O Hf O O O O Hf O O Hf Hf O Hf O O O Hf O Hf O O O O O Hf O Hf O O O Hf O O Hf O O Hf Hf O O Hf O O O O Hf Hf O O O O Hf O Hf O O Hf O O O Hf O O O Hf O Hf O O Hf O O O O O Ag O O C O O O O C O O C Ag C C C", "tags": "111000111110010001101110010110011100010110000011001010110000011100100001212122111212211222111112212121112212111121222211221111222212112222221121111111111111111111111", "positions_angstrom": [[3.931, 2.857, 12.461], [4.375, 4.109, 11.537], [6.372, 7.421, 9.21], [1.159, 3.825, 6.025], [6.919, 7.622, 6.04], [6.469, 1.469, 6.262], [10.144, 4.102, 9.95], [8.93, 3.564, 10.9], [10.177, 10.459, 12.542], [7.759, 0.503, 11.284], [4.542, 8.117, 13.035], [8.874, 3.632, 6.35], [10.361, 4.846, 8.525], [3.195, 2.246, 15.024], [3.841, 4.795, 5.828], [1.033, 4.197, 7.611], [7.846, 0.888, 6.939], [7.197, 1.252, 9.919], [4.736, 9.993, 9.9], [4.77, 3.497, 5.429], [6.923, 5.465, 11.642], [9.924, 0.93, 10.078], [2.165, 9.264, 13.044], [8.081, 8.376, 6.924], [1.217, 0.791, 8.261], [8.415, 4.866, 11.719], [1.856, 8.238, 7.442], [3.777, 9.49, 12.79], [0.531, 10.458, 9.437], [8.982, 2.022, 6.643], [10.392, 9.069, 8.894], [5.983, 4.156, 11.504], [5.536, 8.592, 9.922], [6.402, 6.291, 12.935], [2.26, 1.358, 7.159], [3.602, 4.779, 7.428], [3.718, 9.927, 8.652], [9.303, 0.922, 11.582], [2.317, 4.683, 5.236], [7.754, 2.794, 10.041], [3.326, 1.754, 13.494], [7.567, 8.204, 8.484], [1.594, 2.268, 6.01], [10.159, 4.002, 5.398], [4.715, 6.122, 5.507], [6.066, 3.047, 6.313], [3.961, 5.53, 12.293], [5.615, 0.875, 9.867], [0.318, 7.854, 7.918], [0.245, 6.421, 8.691], [1.495, 10.146, 10.692], [8.157, 9.908, 6.383], [1.899, 1.322, 12.812], [4.162, 3.597, 8.37], [9.404, 2.484, 12.033], [4.821, 6.535, 13.315], [7.372, 3.883, 5.788], [3.384, 2.216, 7.971], [7.768, 0.681, 8.525], [3.17, 9.232, 7.276], [5.41, 7.195, 6.517], [3.934, 3.95, 9.959], [6.853, 6.377, 10.315], [1.295, 10.407, 12.282], [5.585, 6.609, 8.032], [2.811, 0.039, 6.382], [3.97, 10.014, 11.292], [9.612, 7.793, 6.797], [8.996, 4.578, 7.673], [4.389, 8.449, 6.585], [5.712, 3.369, 7.884], [4.209, 0.331, 13.639], [4.197, 0.036, 24.335], [7.995, 4.375, 16.828], [5.67, 0.037, 22.95], [3.065, 0.13, 20.577], [2.905, 8.794, 24.708], [8.19, 7.035, 22.756], [7.207, 0.101, 18.987], [9.482, 1.812, 20.862], [0.455, 1.849, 19.43], [8.193, 3.536, 22.757], [7.069, 8.787, 20.996], [4.198, 3.537, 24.338], [6.782, 5.289, 23.242], [4.779, 7.183, 18.971], [0.477, 5.149, 19.546], [5.665, 7.038, 22.948], [0.098, 1.786, 24.758], [0.098, 8.788, 24.761], [5.914, 1.566, 19.508], [9.615, 8.818, 20.873], [8.309, 3.556, 20.617], [6.983, 1.675, 21.125], [1.682, 5.175, 21.086], [2.944, 0.038, 22.75], [5.345, 8.785, 24.763], [1.871, 8.992, 20.927], [9.45, 3.536, 24.338], [10.349, 7.024, 19.253], [1.531, 5.291, 23.236], [4.44, 4.791, 20.31], [9.529, 5.227, 20.926], [9.106, 7.849, 13.406], [1.535, 1.788, 23.235], [0.414, 7.04, 22.945], [5.856, 8.446, 17.006], [6.785, 1.787, 23.243], [4.192, 1.953, 20.413], [1.707, 1.779, 21.093], [6.107, 8.688, 18.951], [8.561, 7.049, 20.682], [5.67, 3.538, 22.951], [7.066, 5.293, 21.052], [1.534, 8.789, 23.234], [0.419, 0.038, 22.945], [0.096, 5.288, 24.761], [5.343, 5.288, 24.764], [7.396, 6.991, 19.058], [3.004, 3.623, 20.682], [9.447, 7.037, 24.338], [8.196, 0.031, 22.758], [6.762, 3.381, 19.172], [0.887, 6.813, 11.618], [1.777, 3.519, 19.056], [8.46, 10.484, 20.64], [2.942, 3.539, 22.754], [9.452, 0.034, 24.337], [8.156, 5.289, 24.712], [8.158, 1.789, 24.713], [0.576, 8.98, 19.406], [2.902, 5.293, 24.707], [9.882, 0.076, 19.082], [8.495, 8.754, 15.451], [6.783, 8.787, 23.241], [2.938, 7.046, 22.752], [0.417, 3.539, 22.946], [2.906, 1.79, 24.707], [4.194, 7.039, 24.336], [5.346, 1.787, 24.764], [5.886, 5.438, 19.236], [6.549, 3.121, 14.436], [8.156, 8.786, 24.714], [4.538, 7.002, 16.787], [4.544, 6.322, 14.877], [9.737, 3.572, 19.085], [5.2, 5.165, 17.352], [0.872, 5.17, 13.255], [1.069, 8.619, 17.392], [4.274, 3.684, 16.145], [0.286, 1.969, 17.035], [1.877, 0.29, 18.991], [8.579, 5.026, 16.066], [3.095, 8.653, 16.456], [0.107, 0.444, 15.305], [7.655, 1.083, 14.457], [9.183, 5.666, 15.316], [0.202, 1.196, 16.165], [2.393, 6.792, 17.345], [4.724, 10.142, 19.529], [8.797, 8.303, 14.426], [3.208, 0.344, 16.169], [0.875, 5.997, 12.44], [7.101, 2.099, 14.436], [2.132, 8.02, 17.063]]}, "structure_after_r2SCAN": {"cell_angstrom": [10.5, 10.5, 30.0], "elements": "O Si Si Si O O O Si O O O Si Si O Si O Si Si Si O Si O O Si O O O Si Si O O O O O Si O O Si O O Si O O O O Si O O Si O O O O Si O Si O O O Si Si O O Si O O O O O O O O Hf O O Hf O O O O Hf O O Hf Hf O Hf O O O Hf O Hf O O O O O Hf O Hf O O O Hf O O Hf O O Hf Hf O O Hf O O O O Hf Hf O O O O Hf O Hf O O Hf O O O Hf O O O Hf O Hf O O Hf O O O O O Ag O O C O O O O C O O C Ag C C C", "tags": "111000111110010001101110010110011100010110000011001010110000011100100001212122111212211222111112212121112212111121222211221111222212112222221121111111111111111111111", "positions_angstrom": [[3.893, 2.838, 12.488], [4.348, 4.056, 11.524], [6.371, 7.415, 9.208], [1.159, 3.825, 6.025], [6.919, 7.622, 6.04], [6.469, 1.469, 6.262], [10.146, 4.12, 9.958], [8.924, 3.57, 10.888], [10.152, 10.453, 12.522], [7.758, 0.522, 11.273], [4.52, 8.096, 12.963], [8.874, 3.632, 6.35], [10.361, 4.846, 8.525], [3.095, 2.18, 15.029], [3.841, 4.795, 5.828], [1.033, 4.197, 7.611], [7.846, 0.888, 6.939], [7.189, 1.263, 9.909], [4.738, 9.99, 9.896], [4.77, 3.497, 5.429], [6.878, 5.419, 11.61], [9.927, 0.936, 10.064], [2.142, 9.236, 13.016], [8.081, 8.376, 6.924], [1.217, 0.791, 8.261], [8.383, 4.856, 11.718], [1.856, 8.238, 7.442], [3.752, 9.476, 12.771], [0.528, 10.456, 9.429], [8.982, 2.022, 6.643], [10.392, 9.069, 8.894], [5.959, 4.087, 11.521], [5.549, 8.593, 9.93], [6.342, 6.258, 12.887], [2.26, 1.358, 7.159], [3.602, 4.779, 7.428], [3.718, 9.927, 8.652], [9.303, 0.936, 11.56], [2.317, 4.683, 5.236], [7.749, 2.804, 10.026], [3.286, 1.708, 13.503], [7.567, 8.204, 8.484], [1.594, 2.268, 6.01], [10.159, 4.002, 5.398], [4.715, 6.122, 5.507], [6.066, 3.047, 6.313], [3.918, 5.52, 12.153], [5.612, 0.876, 9.855], [0.318, 7.854, 7.918], [0.245, 6.421, 8.691], [1.478, 10.125, 10.685], [8.157, 9.908, 6.383], [1.866, 1.292, 12.803], [4.162, 3.597, 8.37], [9.411, 2.492, 12.011], [4.747, 6.502, 13.197], [7.372, 3.883, 5.788], [3.384, 2.216, 7.971], [7.768, 0.681, 8.525], [3.17, 9.232, 7.276], [5.41, 7.195, 6.517], [3.918, 3.901, 9.952], [6.795, 6.306, 10.272], [1.269, 10.38, 12.271], [5.585, 6.609, 8.032], [2.811, 0.039, 6.382], [3.964, 10.024, 11.282], [9.612, 7.793, 6.797], [8.996, 4.578, 7.673], [4.389, 8.449, 6.585], [5.712, 3.369, 7.884], [4.17, 0.298, 13.644], [3.982, -0.096, 24.056], [8.825, 5.243, 16.312], [5.454, -0.094, 22.672], [2.86, 0.016, 20.298], [2.69, 8.662, 24.429], [7.975, 6.904, 22.477], [7.002, -0.007, 18.718], [9.281, 1.676, 20.592], [0.236, 1.714, 19.144], [7.978, 3.405, 22.478], [6.868, 8.674, 20.733], [3.982, 3.405, 24.059], [6.566, 5.158, 22.963], [4.595, 7.078, 18.732], [0.252, 4.999, 19.242], [5.45, 6.906, 22.669], [-0.117, 1.654, 24.48], [-0.117, 8.656, 24.482], [5.7, 1.462, 19.215], [9.416, 8.702, 20.613], [8.105, 3.412, 20.338], [6.764, 1.554, 20.838], [1.447, 5.02, 20.793], [2.729, -0.094, 22.471], [5.13, 8.654, 24.484], [1.666, 8.875, 20.644], [9.234, 3.405, 24.06], [10.138, 6.894, 19.019], [1.316, 5.159, 22.957], [4.204, 4.633, 19.966], [9.315, 5.076, 20.632], [8.521, 8.029, 12.135], [1.32, 1.657, 22.956], [0.198, 6.908, 22.666], [5.72, 8.365, 16.771], [6.57, 1.655, 22.964], [3.982, 1.824, 20.132], [1.49, 1.639, 20.803], [5.933, 8.59, 18.724], [8.394, 6.921, 20.424], [5.454, 3.406, 22.672], [6.858, 5.156, 20.789], [1.318, 8.658, 22.955], [0.203, -0.093, 22.666], [-0.119, 5.156, 24.482], [5.128, 5.156, 24.485], [7.216, 6.89, 18.82], [2.774, 3.484, 20.397], [9.232, 6.906, 24.059], [7.98, -0.101, 22.479], [6.585, 3.265, 18.881], [0.93, 6.726, 11.74], [1.564, 3.37, 18.76], [8.253, 10.363, 20.369], [2.727, 3.408, 22.475], [9.237, -0.097, 24.058], [7.941, 5.158, 24.433], [7.943, 1.658, 24.434], [0.374, 8.836, 19.144], [2.687, 5.161, 24.428], [9.682, -0.065, 18.808], [7.627, 9.093, 13.994], [6.568, 8.656, 22.962], [2.723, 6.915, 22.473], [0.202, 3.408, 22.667], [2.691, 1.658, 24.428], [3.979, 6.907, 24.057], [5.131, 1.655, 24.485], [5.714, 5.335, 19.018], [6.669, 3.372, 14.43], [7.941, 8.655, 24.435], [4.423, 6.912, 16.583], [4.365, 6.199, 14.709], [9.511, 3.41, 18.8], [5.224, 5.104, 17.08], [0.946, 4.796, 13.027], [0.895, 8.407, 17.159], [4.218, 3.592, 16.057], [0.022, 1.79, 16.738], [1.703, 0.169, 18.673], [9.235, 6.004, 15.528], [2.942, 8.555, 16.282], [0.062, -0.068, 15.341], [8.198, 1.645, 14.757], [9.662, 6.749, 14.745], [0.035, 0.851, 16.031], [2.258, 6.624, 17.055], [4.526, 10.02, 19.28], [8.069, 8.559, 13.065], [2.999, 0.338, 16.313], [0.937, 5.763, 12.384], [7.439, 2.511, 14.588], [1.99, 7.861, 16.827]]}, "run_times": ["melt and quench of 2 cells with the learned potential PET-MAD, 64 runs (165 atoms): 2,186 to 5,695 s each on 4 vCPUs (AMD EPYC, Intel Xeon).", "r²SCAN relaxation, 126 runs (165 atoms): 220 to 1,682 s each on 16 vCPUs (AMD EPYC, Intel Xeon).", "HSE06 single point, 4 runs (165 atoms): 579 to 944 s each on 16 vCPUs (AMD EPYC, Intel Xeon)."]}